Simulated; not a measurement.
{"formula": "CePtZn", "space_group": "Pnma", "property": "magnetic ordering temperature, exchange couplings and magnons", "method": {"name": "r²SCAN linear response, with a classical Monte Carlo", "program": "The DFT code and UppASD 6.0.2"}, "notes": ["The spins are turned slightly, with all the electrons free to relax, and the energy is mapped on E = −Σ J e·e over pairs of unit vectors, so a positive J favours parallel spins.", "The response is on a k-mesh of 432 points, with 132 empty bands and a smearing of 0.1 eV.", "The Curie–Weiss temperature is much rougher than an ordering temperature, and can have the wrong sign where couplings compete.", "The remaining notes are on the crystal's structure and ground state.", "r²SCAN leaves the 4f electron of trivalent Ce at the Fermi level, which can make an insulator a metal. A partly filled 4f shell has several states in r²SCAN, and a calculation can end in one that is up to 0.1 eV per atom above the lowest.", "r²SCAN can give a metal moments that are too large, or that the real one lacks, and can choose the wrong order."], "caution": "Some of these results are doubtful; see the notes after them.", "values": {"curie_temperature_K": null}, "structure": {"cell": {"a": 7.047, "b": 4.337, "c": 8.084}, "sites": [["Ce", "4c", 0.0327, 0.25, 0.1934], ["Pt", "4c", 0.2642, 0.25, 0.8889], ["Zn", "4c", 0.1477, 0.25, 0.5675]], "relaxed_in": "r²SCAN", "starting_structure": "a calculated one from the Materials Project"}, "measured": ["The measured magnetic order is antiferromagnetic, in an incommensurate pattern, at 0.274 K, by neutron diffraction, on a polycrystal (Harriger et al., Physical Review B, 2017).", "The measured Néel temperature is 1.75 K, by muon spin relaxation, on a polycrystal (Harriger et al., Physical Review B, 2017).", "A real order can be non-collinear, or repeat over a longer distance than any of the few arrangements that are calculated."], "ground_state": {"method": "r²SCAN", "program": "dft", "energy_above_hull_meV_per_atom": 0, "magnetic_order": "ferromagnetic", "kind_of_order_is_decided_in_this_method": false}, "notes_on_the_results": {"notes": ["Because of the f moments of Ce, none of the figures below is given as a value.", "In this calculation it is a metal. Its spins are Ce 1.02 μB, with what they induce around them. Spin–orbit coupling is left out, and the functional describes the f moments of Ce badly, so what follows may be far from the truth.", "The chief couplings in meV, each with the first atom's number of such neighbours: Ce–Ce +1.37 (2 at 3.64 Å), +0.35 (2 at 3.83 Å), −0.15 (2 at 4.34 Å), +0.19 (4 at 5.52 Å), +0.28 (4 at 5.66 Å), +0.10 (4 at 6.08 Å). They are chosen by strength, number and nearness, and the strongest left out is Ce–Ce +0.27 (2 at 7.05 Å).", "All of one atom's couplings add up to: Ce +6.34 meV. The model fades them out between 7 and 14 Å, and each sum is of the faded ones, though the chief couplings are given whole.", "In the model this order is stable against every small turn, so no spiral, canting or other order lies lower.", "In a classical Monte Carlo (UppASD) it orders at 19 K, against 25 K in mean field. Moments this small change their size as they turn, which the model leaves out, so the temperatures may be wrong by a factor of two or more. The Curie–Weiss temperature is +25 K.", "Magnons, by UppASD's linear spin-wave theory without anisotropy: their band is 21 meV wide, and the stiffness D of ħω = Dq² is 46 meV Å², the geometric mean of three principal values that run from 26 to 91. That is an exchange stiffness A of 0.30 pJ/m. The higher magnons would be broadened by the electrons' spin flips.", "The remaining notes are on the crystal's structure and ground state.", "Learned potentials relaxed some other structures of this formula and put them higher, and DFT didn't calculate them, so one may still be lower.", "The magnetic order is undecided, since the lowest states are too close to rank with confidence."]}, "run_times": {"this_property": ["r²SCAN single point (12 atoms, 60 k-points, spin-polarised, light settings): 85 s on 4 vCPUs (AMD EPYC).", "r²SCAN single point with exchange couplings (12 atoms, 432 k-points, spin-polarised): 59 min on 16 vCPUs (AMD EPYC).", "UppASD, classical Heisenberg Monte Carlo temperature scan with the model's ground state and spin waves (4 spins and 380 couplings per cell, supercells of some thousands of spins): 30 s on 16 vCPUs (AMD EPYC).", "Together these used 16 vCPU-hours."]}}